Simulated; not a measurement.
{"material": "amorphous SiO₂/largely crystalline HfO₂ with an oxide layer of 50% V and 50% Zr", "family": "dipole layers between amorphous silica and largely crystalline hafnia", "design": {"dopant": "V", "codopant": "Zr", "share": 50}, "added_cations_1e14_per_cm2": {"V": 3.63, "Zr": 3.63}, "method": "Learned potentials made this structure. NEP89 quenched the two films, and PET-MAD relaxed them, and then, with every mass set to 25 u, melted the middle of the stack at 5000 K, held it at 3200 K for 4.5 ps, cooled it to 1400 K in 9 ps and then to 100 K, and relaxed it. r²SCAN at 500 eV (PAW, Γ point, dipole correction) then relaxed it for up to 12 steps, towards 0.12 eV/Å. Atoms tagged 0 stayed where the potentials put them, and those tagged 2 moved as one body. The undoped stacks' and crystalline oxides' values were calculated beforehand in the DFT code, with the same PAW files. A threshold shift is the vacuum step of a blank, which is the same stack with a layer of HfO₂, less this stack's.", "check_against_measurements": "This method missed its check: for six elements, differences between mean shifts were 0.32 V off, where 0.25 was allowed and predicting no change gives 0.44. That supports a large change's direction, and not its size. The other quantities are unchecked. No measured shift was compared for V. No measured shift was compared for Zr.", "limits": "There is no silicon channel, gate metal or fixed charge, and the layer was put at the interface by hand. The potentials have no explicit long-range electrostatics. PET-MAD's energies favour large dipoles more than r²SCAN's do, so it probably exaggerates differences between layers. The slab's free faces can set its gap. The melt's height is fixed by an assumed volume for each oxide, which the added thickness mostly repeats.", "note": "This is one small glass. Its step scatters from glass to glass by 0.6 to 1.2 V, depending on the layer, so only the mean of many is a prediction. A state's shares are as the DFT code divides it among the atoms, and another division would give other shares.", "zero_of_the_shifts": "The blank only adds HfO₂ to HfO₂, which should shift nothing, yet its vacuum step lies 0.26 ± 0.05 V from that of the stack with no layer, for an unknown cause. So the zero of these shifts is unsure by about that much, and those from the blank were mostly more negative than the measured ones. This layer's mean shift is negative from the blank and positive from the stack with no layer, so the calculation doesn't show which way it moves a threshold.", "threshold_shift_of_all_cells_V": {"mean": -0.211, "standard_error": 0.069, "cells": 127, "mean_from_the_stack_with_no_layer": 0.052}, "r2SCAN": {"vacuum_step_hafnia_less_silica_eV": -1.545, "slab_gap_eV": 2.284, "highest_filled_state_shares": {"O": 0.95, "Si": 0.0, "Hf": 0.03, "V": 0.01, "Zr": 0.01}, "lowest_empty_state_shares": {"O": 0.24, "Si": 0.0, "Hf": 0.02, "V": 0.74, "Zr": 0.0}, "threshold_shift_V": -0.383, "largest_force_left_eV_per_angstrom": 0.092, "dopants": {"V": {"effective_coordination_number": 3.83, "oxygen_bond_angstrom": 1.732, "share_of_its_oxygens_on_Si": 0.13, "share_of_its_oxygens_on_Hf": 0.47}, "Zr": {"effective_coordination_number": 5.06, "oxygen_bond_angstrom": 2.06, "share_of_its_oxygens_on_Si": 0.25, "share_of_its_oxygens_on_Hf": 0.6}}, "Si_O_Si_bridges": 43, "oxygens_on_one_Si": 11, "O_O_bonds": 0}, "structure_from_the_learned_potentials": {"cell_angstrom": [10.5, 10.5, 30.0], "elements": "O O O O Si O O Si Si Si O O Si O O O O Si Si O O O O O Si Si O Si O O O O O Si Si Si O Si Si Si Si O O O O O O Si O O O O O O O O O O Si Si Si O O Si O O Si O O O Si O O O O O Hf O O Hf O O O O Hf O O O O O O O Hf O Hf O Hf O O Hf O O Hf Hf Hf Hf O Hf Hf O O Hf O O Hf O O O O O O Hf Hf O Hf O O O O O Hf Hf Hf O O Hf O Hf O O Hf O O O O O O O V V O Zr O O Zr O O Zr V O O Zr V O O O O O O O", "tags": "10110100000110001001000101100101011111111000110110010101111011101001000121111222212212211111221112221112111221121212212121112112121222221221122211111111111111111111111111", "positions_angstrom": [[2.382, 7.088, 10.655], [8.428, 9.501, 7.6], [1.263, 2.595, 9.77], [5.755, 9.516, 15.47], [6.46, 1.243, 6.123], [9.276, 9.345, 14.587], [7.334, 5.438, 5.84], [0.918, 10.482, 6.637], [5.293, 10.36, 8.368], [8.407, 6.592, 6.298], [3.147, 2.494, 6.206], [9.294, 5.118, 12.736], [7.66, 8.785, 11.523], [2.041, 4.934, 6.176], [6.105, 4.55, 8.09], [6.341, 0.931, 7.716], [5.056, 10.233, 9.933], [0.314, 2.493, 8.45], [7.405, 8.448, 8.295], [1.638, 10.029, 10.222], [0.814, 1.424, 7.36], [8.409, 8.034, 5.468], [5.873, 8.886, 7.906], [4.975, 5.199, 10.33], [0.693, 5.272, 7.044], [4.99, 10.05, 11.528], [5.29, 1.044, 12.042], [3.574, 0.929, 6.251], [9.287, 2.164, 8.843], [5.14, 2.656, 9.803], [3.861, 0.274, 7.727], [3.481, 9.557, 11.998], [2.281, 0.068, 5.739], [0.383, 9.464, 9.368], [4.628, 4.118, 19.834], [0.315, 5.161, 12.207], [6.74, 5.872, 12.269], [1.042, 6.683, 9.814], [8.969, 1.314, 10.195], [8.132, 6.224, 13.0], [1.997, 10.28, 11.764], [7.872, 6.982, 7.791], [10.147, 10.115, 5.689], [5.003, 0.852, 5.453], [1.721, 8.423, 16.688], [0.035, 7.964, 9.807], [0.218, 3.897, 7.709], [5.989, 2.196, 11.126], [2.048, 1.376, 11.987], [9.927, 5.966, 6.273], [1.153, 6.205, 8.272], [7.56, 8.572, 9.916], [7.592, 0.254, 5.463], [6.08, 8.952, 12.002], [3.555, 4.084, 8.217], [7.424, 1.615, 10.596], [4.191, 5.613, 12.714], [5.956, 3.487, 12.098], [0.954, 2.406, 11.362], [6.264, 4.364, 6.458], [5.447, 5.022, 11.887], [9.601, 10.376, 9.744], [0.276, 5.512, 10.627], [4.898, 4.13, 9.13], [9.932, 1.827, 11.407], [6.743, 2.852, 6.008], [3.355, 4.049, 6.591], [1.018, 3.703, 12.302], [0.94, 9.397, 7.841], [4.732, 4.597, 5.903], [8.635, 9.6, 5.99], [8.476, 10.101, 12.087], [4.539, 9.492, 22.731], [8.233, 2.435, 18.931], [0.902, 9.612, 12.762], [5.753, 4.16, 21.118], [9.663, 4.149, 19.147], [7.308, 0.746, 24.491], [2.01, 9.49, 22.525], [0.768, 2.492, 24.114], [7.307, 7.748, 24.503], [0.729, 4.139, 20.544], [7.307, 4.241, 24.497], [4.864, 4.246, 24.54], [7.02, 3.03, 17.206], [4.864, 7.74, 24.542], [4.543, 2.494, 22.726], [8.307, 9.474, 19.002], [7.286, 7.951, 17.056], [8.385, 4.24, 20.825], [0.245, 2.431, 18.804], [8.327, 7.684, 20.87], [6.013, 2.493, 24.12], [9.786, 9.492, 22.734], [1.833, 2.362, 20.252], [3.716, 2.762, 19.313], [6.969, 2.5, 20.512], [4.866, 0.745, 24.542], [7.259, 6.001, 22.542], [6.011, 9.492, 24.123], [3.128, 7.691, 20.866], [0.551, 7.794, 20.53], [9.538, 1.977, 15.934], [0.762, 5.993, 24.116], [9.607, 0.729, 19.222], [1.794, 9.511, 20.421], [9.884, 7.238, 17.122], [3.424, 7.742, 23.011], [6.007, 5.993, 24.123], [5.868, 1.194, 17.481], [3.25, 4.53, 20.797], [8.672, 7.744, 23.024], [3.162, 0.678, 20.85], [7.257, 9.494, 22.538], [6.872, 5.929, 20.471], [4.542, 5.995, 22.723], [10.12, 4.246, 24.544], [2.556, 6.569, 18.58], [2.061, 7.746, 24.489], [8.355, 0.743, 20.885], [9.788, 5.996, 22.73], [1.731, 6.017, 20.401], [6.902, 9.49, 20.455], [5.811, 0.811, 20.385], [3.428, 4.244, 23.008], [6.601, 4.833, 16.642], [8.857, 0.57, 17.184], [2.014, 2.495, 22.525], [8.188, 5.964, 18.872], [2.061, 4.24, 24.482], [4.356, 0.686, 18.859], [3.429, 0.743, 23.008], [8.675, 4.245, 23.023], [10.121, 0.744, 24.543], [9.79, 2.496, 22.73], [0.766, 9.49, 24.115], [1.23, 6.206, 13.042], [8.678, 0.744, 23.02], [2.061, 0.741, 24.479], [7.673, 2.144, 15.523], [9.529, 7.708, 19.169], [2.011, 5.999, 22.529], [10.118, 7.741, 24.547], [7.263, 2.498, 22.536], [9.163, 3.802, 16.998], [0.259, 5.897, 18.877], [4.438, 7.683, 16.906], [5.042, 5.67, 19.291], [9.762, 10.241, 13.377], [1.193, 6.83, 17.229], [0.803, 0.619, 16.297], [8.006, 6.227, 16.532], [5.942, 3.404, 18.938], [1.467, 5.756, 16.113], [7.042, 9.924, 17.068], [0.598, 0.711, 20.665], [5.852, 7.731, 20.514], [2.909, 7.087, 12.632], [1.783, 10.228, 17.27], [3.442, 10.296, 16.475], [3.179, 9.362, 18.93], [4.346, 7.644, 19.026], [4.21, 8.846, 15.724], [8.494, 7.61, 12.238], [3.545, 8.142, 14.303], [8.018, 6.392, 14.577], [9.934, 1.314, 14.048], [2.28, 1.02, 18.4], [5.678, 9.45, 18.667], [0.427, 9.59, 18.676]]}, "structure_after_r2SCAN": {"cell_angstrom": [10.5, 10.5, 30.0], "elements": "O O O O Si O O Si Si Si O O Si O O O O Si Si O O O O O Si Si O Si O O O O O Si Si Si O Si Si Si Si O O O O O O Si O O O O O O O O O O Si Si Si O O Si O O Si O O O Si O O O O O Hf O O Hf O O O O Hf O O O O O O O Hf O Hf O Hf O O Hf O O Hf Hf Hf Hf O Hf Hf O O Hf O O Hf O O O O O O Hf Hf O Hf O O O O O Hf Hf Hf O O Hf O Hf O O Hf O O O O O O O V V O Zr O O Zr O O Zr V O O Zr V O O O O O O O", "tags": "10110100000110001001000101100101011111111000110110010101111011101001000121111222212212211111221112221112111221121212212121112112121222221221122211111111111111111111111111", "positions_angstrom": [[2.266, 7.002, 10.676], [8.428, 9.501, 7.6], [1.26, 2.559, 9.772], [5.522, 9.0, 15.506], [6.46, 1.243, 6.123], [9.337, 9.038, 14.492], [7.334, 5.438, 5.84], [0.918, 10.482, 6.637], [5.293, 10.36, 8.368], [8.407, 6.592, 6.298], [3.147, 2.494, 6.206], [9.067, 4.922, 12.572], [7.638, 8.675, 11.528], [2.041, 4.934, 6.176], [6.105, 4.55, 8.09], [6.341, 0.931, 7.716], [5.068, 10.222, 9.933], [0.314, 2.493, 8.45], [7.405, 8.448, 8.295], [1.637, 9.996, 10.222], [0.814, 1.424, 7.36], [8.409, 8.034, 5.468], [5.873, 8.886, 7.906], [4.908, 5.179, 10.346], [0.693, 5.272, 7.044], [4.999, 10.022, 11.525], [5.3, 1.017, 12.04], [3.574, 0.929, 6.251], [9.287, 2.164, 8.843], [5.164, 2.649, 9.788], [3.861, 0.274, 7.727], [3.499, 9.543, 12.003], [2.281, 0.068, 5.739], [0.375, 9.455, 9.362], [4.302, 3.425, 19.843], [0.111, 5.07, 12.126], [6.502, 5.877, 12.379], [0.939, 6.647, 9.804], [8.966, 1.298, 10.182], [7.975, 6.058, 13.0], [2.021, 10.234, 11.759], [7.872, 6.982, 7.791], [10.147, 10.115, 5.689], [5.003, 0.852, 5.453], [1.434, 7.774, 16.732], [-0.017, 7.961, 9.796], [0.218, 3.897, 7.709], [5.987, 2.173, 11.123], [2.022, 1.333, 12.01], [9.927, 5.966, 6.273], [1.153, 6.205, 8.272], [7.56, 8.518, 9.918], [7.592, 0.254, 5.463], [6.083, 8.928, 12.009], [3.555, 4.084, 8.217], [7.431, 1.587, 10.619], [3.964, 5.418, 12.718], [5.898, 3.456, 12.106], [0.935, 2.353, 11.357], [6.264, 4.364, 6.458], [5.291, 4.953, 11.919], [9.594, 10.368, 9.718], [0.113, 5.475, 10.557], [4.898, 4.13, 9.13], [9.924, 1.76, 11.417], [6.743, 2.852, 6.008], [3.355, 4.049, 6.591], [0.95, 3.686, 12.241], [0.94, 9.397, 7.841], [4.732, 4.597, 5.903], [8.635, 9.6, 5.99], [8.529, 9.949, 12.067], [4.175, 8.769, 22.748], [7.914, 1.727, 18.948], [0.95, 9.495, 12.737], [5.395, 3.44, 21.145], [9.331, 3.452, 19.179], [6.944, 0.023, 24.508], [1.646, 8.768, 22.542], [0.404, 1.77, 24.13], [6.943, 7.025, 24.52], [0.387, 3.436, 20.552], [6.943, 3.518, 24.514], [4.5, 3.524, 24.557], [6.718, 2.402, 17.198], [4.5, 7.018, 24.559], [4.179, 1.772, 22.743], [7.987, 8.776, 19.07], [6.984, 7.341, 17.057], [8.039, 3.54, 20.838], [-0.084, 1.732, 18.813], [7.975, 6.936, 20.894], [5.648, 1.77, 24.137], [9.422, 8.769, 22.751], [1.516, 1.648, 20.261], [3.444, 2.051, 19.321], [6.624, 1.797, 20.521], [4.502, 0.022, 24.559], [6.895, 5.278, 22.559], [5.647, 8.769, 24.14], [2.786, 6.969, 20.878], [0.205, 7.083, 20.553], [9.307, 1.299, 16.056], [0.398, 5.27, 24.133], [9.282, 0.039, 19.279], [1.472, 8.804, 20.458], [9.584, 6.595, 17.165], [3.06, 7.02, 23.028], [5.643, 5.271, 24.14], [5.588, 0.556, 17.556], [2.901, 3.803, 20.793], [8.308, 7.022, 23.042], [2.827, -0.039, 20.88], [6.893, 8.771, 22.555], [6.53, 5.218, 20.48], [4.177, 5.272, 22.74], [9.756, 3.524, 24.561], [2.222, 5.882, 18.575], [1.697, 7.023, 24.506], [7.999, 0.05, 20.915], [9.424, 5.273, 22.747], [1.405, 5.315, 20.409], [6.54, 8.804, 20.474], [5.469, 0.122, 20.397], [3.063, 3.521, 23.025], [6.36, 4.186, 16.509], [8.652, -0.19, 17.266], [1.65, 1.772, 22.542], [7.848, 5.277, 18.865], [1.697, 3.517, 24.499], [4.018, -0.011, 18.839], [3.065, 0.02, 23.025], [8.311, 3.522, 23.04], [9.757, 0.021, 24.56], [9.426, 1.774, 22.747], [0.402, 8.768, 24.132], [0.937, 6.143, 13.021], [8.314, 0.021, 23.037], [1.697, 0.018, 24.496], [7.427, 1.306, 15.652], [9.181, 7.004, 19.216], [1.647, 5.276, 22.546], [9.754, 7.018, 24.564], [6.899, 1.776, 22.553], [8.848, 3.106, 17.038], [-0.066, 5.2, 18.88], [4.143, 7.087, 16.872], [4.679, 4.985, 19.311], [9.791, 10.031, 13.35], [0.867, 6.156, 17.258], [0.536, -0.087, 16.348], [7.709, 5.644, 16.512], [5.68, 2.808, 18.939], [1.132, 5.098, 16.125], [6.784, 9.341, 17.115], [0.268, 0.015, 20.703], [5.516, 7.029, 20.496], [2.68, 6.902, 12.642], [1.446, 9.502, 17.361], [3.225, 9.707, 16.682], [2.837, 8.642, 18.966], [4.028, 6.96, 18.995], [3.978, 8.364, 15.789], [8.38, 7.454, 12.272], [3.232, 7.93, 14.316], [7.929, 6.044, 14.596], [9.872, 1.068, 14.124], [1.93, 0.324, 18.495], [5.358, 8.776, 18.681], [0.123, 8.902, 18.712]]}, "run_times": ["melt and quench of 2 cells with the learned potential PET-MAD, 64 runs (170 atoms): 2,926 to 6,431 s each on 4 vCPUs (AMD EPYC, Intel Xeon).", "r²SCAN relaxation, 128 runs (170 atoms): 110 to 1,240 s each on 16 vCPUs (AMD EPYC, Intel Xeon).", "HSE06 single point, 3 runs (170 atoms): 637 to 2,384 s each on 16 vCPUs (AMD EPYC, Intel Xeon)."]}